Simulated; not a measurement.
{"material": "amorphous W₅₁Y₂₀Pd₁₇Al₁₂", "nominal_atomic_percent": {"Al": 12.0, "Pd": 17.0, "W": 51.0, "Y": 20.0}, "how_its_cells_were_made": "The learned potential PET-MAD-S 1.6 cooled 6 melts of about 100 atoms (starting temperature 2900 to 3200 K) at 32 to 35 K/ps, with its pressure corrected to DFT's, to 45% of their starting temperature, and then to 300 K in a few ps. VASP, in r²SCAN at one k-point, without spin, then relaxed each glass's atoms and volume at 0 K. So fast a quench leaves more disorder than a real glass has, and the composition may really crystallise or unmix.", "caution": "Some of these results are doubtful; see the notes after them.", "cells": 6, "density": {"method": "The volume that VASP's r²SCAN gave after the learned potential's quench.", "known_error": "Against 31 measured amorphous metals it was 3% high on average, and its root-mean-square error in a change was 9%.", "g_per_cm3": 11.7}, "resistivity": {"method": "Calculated by the Kubo–Greenwood formula, in r²SCAN without spin, by our plane-wave PAW DFT code, at 500 eV on a shifted 3×3×3 mesh. The formula's delta function is broadened to a half-width of 0.1 eV at 1/e of its height. The cells' conductivities are averaged over the axes and then over the cells. The structure is VASP's relaxed one, with no thermal motion, so the temperature enters only by the Fermi function. Spin–orbit coupling, localisation beyond the cell, and a real sample's impurities, voids and surfaces are left out.", "known_error": "It narrowly missed our bar on 93 measured amorphous metals with under 40% of Mn, Fe and Co. It was about 10% low on average, and the root-mean-square error of the logarithm was 26% (32% among films), against 53% for one constant. By a split made afterwards, the 71 that are based on transition metals give 21% against 28%, with 83% of clearly different pairs in the right order, where our bar is 85%. All ten that measure over 300 µΩ cm came out at 0.4 to 0.7 of that. Only one of the 93 held nitrogen, and none was a boride or phosphide of an early transition metal.", "numerical_tests": "In tests on other cells, a 4×4×4 mesh moved seven resistivities by −2 to +7%. In PBEsol, 200 atoms moved three glasses' by about 1%, and raised a better conductor's by 19%. Our own sum on VASP's matrix elements agreed within 3% in three cells, in r²SCAN and PBEsol.", "cautions": ["Some of these results are doubtful; see the notes after them."], "at_300_k_microohm_cm": 195.0, "its_standard_error_over_the_cells": 2.0, "by_cell_microohm_cm": {"1": 194.0, "2": 200.0, "3": 196.0, "4": 196.0, "5": 185.0, "6": 198.0}, "at_other_broadenings_microohm_cm": {"0.05 eV": 200.0, "0.2 eV": 189.0, "0.4 eV": 177.0}, "notes_on_the_results": {"cautions": ["In cells 1, 4 and 6, the program found no broadening at which the conductivity is level at 300 K.", "Among the checked alloys that were calculated at 100 to 200 µΩ cm, one constant did as well as this method (22%), so a small difference from another such alloy may not be real."]}}, "thermal_conductivity": {"method": "The electrons' part is from the same Kubo–Greenwood sums, in r²SCAN without spin, by our plane-wave PAW DFT code. The vibrations' part is by the harmonic theory of Allen and Feldman, in r²SCAN without spin, by our plane-wave PAW DFT code. That relaxed the atoms of cells 1 and 2 again, and found the force constants by perturbation theory, at 500 eV and Γ with the levels smeared by 0.2 eV. They were interpolated to 4×4×4 wavevectors, and the theory's delta function was given a standard deviation of 0.44 meV. The structure is frozen at every temperature. Anharmonicity and the long free paths of sound waves are left out.", "known_error": "It failed our check on 17 totals from laboratories, with a root-mean-square error of the logarithm of 44%, against 42% for a guess from one resistivity for all. Without one paper's three Fe–Sn films, whose values are indirect, those are 27 and 39%. By a split made afterwards, the seven non-magnetic ones, all bulk glasses of Zr or Pd, give 9 and 15%, but are too few to judge by. The electrons' part has the resistivity's error. In five non-magnetic glasses the vibrations' part was 0.4 to 0.8 of what the measured total leaves after the Wiedemann–Franz law. Only room temperature was compared.", "total_at_300_k_w_per_m_k": 4.14, "electrons_part_at_300_k_w_per_m_k": 3.71, "their_lorenz_number_v2_per_k2": 2.41e-08, "vibrations_part_at_300_k_w_per_m_k": 0.43, "total_by_temperature_w_per_m_k": {"100 K": 1.62, "150 K": 2.28, "200 K": 2.9, "250 K": 3.52, "300 K": 4.14, "400 K": 5.4, "500 K": 6.7, "600 K": 8.03}}, "thermopower": {"method": "The same Kubo–Greenwood sums, in r²SCAN without spin, by our plane-wave PAW DFT code.", "known_error": "It isn't converged in the mesh or the broadening, and halving or doubling that flipped its sign in about a third of 270 alloys. In three papers' nine glasses, eight of them based on Ca or Ga, its sign was right, and its root-mean-square error was 4 µV/K, against 6 for guessing zero. It didn't follow their changes with composition.", "at_300_k_microvolt_per_k": 1.9, "its_standard_error_over_the_cells": 0.6, "at_other_broadenings_microvolt_per_k": {"0.05 eV": 3.8, "0.2 eV": 1.1}}, "density_of_states": {"method": "Our sums over the same levels, in r²SCAN without spin, by our plane-wave PAW DFT code, each broadened by exp(−x²/s²) with s = 0.15 eV, and counting both spins.", "known_error": "It wasn't checked against measurements. A measured Sommerfeld coefficient is larger than the bare one, by the electrons' coupling to vibrations and spins.", "at_the_fermi_level_per_ev_and_atom": 0.65, "bare_sommerfeld_coefficient_mj_per_k2_and_mole_of_atoms": 1.5, "by_depth_below_the_fermi_level_per_ev_and_atom": {"0.5 eV": 0.74, "1 eV": 0.82, "1.5 eV": 0.87, "2 eV": 0.92, "2.5 eV": 1.03, "3 eV": 1.19, "3.5 eV": 1.35, "4 eV": 1.35, "4.5 eV": 0.97, "5 eV": 0.62, "5.5 eV": 0.45, "6 eV": 0.22, "6.5 eV": 0.17, "7 eV": 0.14, "7.5 eV": 0.11, "8 eV": 0.08}}, "thermodynamics": {"method": "Our harmonic sums over the modes of cells 1 and 2, in r²SCAN without spin, by our plane-wave PAW DFT code, at constant volume and with no part for electrons or spins.", "known_error": "They weren't checked against measurements. They leave out anharmonicity, expansion, the glass transition and the configurational entropy.", "heat_capacity_j_per_g_k": {"100 K": 0.132, "150 K": 0.158, "200 K": 0.169, "250 K": 0.175, "300 K": 0.179, "400 K": 0.183, "500 K": 0.184, "600 K": 0.185}, "vibrational_entropy_at_300_k_j_per_k_and_mole_of_atoms": 38.0, "zero_point_energy_mev_per_atom": 26.8}, "notes_on_the_results": {"caution": ["Some or all of this alloy's cells have partly unmixed, into domains about as wide as a cell. So the values can depend on the cell's size, and needn't be a uniform glass's."]}, "run_times": ["r²SCAN ground state and Kubo–Greenwood sums in our DFT code, 6 runs (100 atoms): 320 to 370 s each on 16 vCPUs (AMD EPYC).", "r²SCAN relaxation, perturbation theory and Allen–Feldman sums in our DFT code, 2 runs (100 atoms): 3,325 to 3,360 s each on 16 vCPUs (AMD EPYC)."]}